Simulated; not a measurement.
{"formula": "MgRuF6", "space_group": "R-3", "property": "refractive index and optical absorption", "method": {"name": "r²SCAN by independent particles, moved to HSE06's gap, without excitons, local fields, phonons or spin–orbit coupling", "program": "dft", "known_error": "We have no test on magnets, and in our tests on 54 other crystals with direct gaps over 1.2 eV, it missed the refractive index measured below the gap by 3% on average."}, "notes": ["The onsets share the error of HSE06's gap. In our one test on a magnet of a 4d or 5d metal HSE06's gap was about 2 eV wider than the measured one, and in 44 magnetic insulators of 3d metals it missed by 0.7 eV on average.", "The remaining notes are on the crystal's structure and ground state.", "r²SCAN can choose the wrong magnetic order, or give one to a crystal that really has none."], "caution": "Some of these results are doubtful; see the notes after them.", "structure": {"cell": {"a": 5.036, "c": 13.68}, "sites": [["Mg", "3a", 0, 0, 0], ["Ru", "3b", 0, 0, 0.5], ["F", "18f", 0.0075, 0.378, 0.2493]], "relaxed_in": "r²SCAN", "starting_structure": "a calculated one, made by putting other elements into a structure from the Materials Project or the Crystallography Open Database and relaxing it with the learned potential PET-OMat"}, "values": {"refractive_index_at_long_wavelengths": 1.61, "electronic_permittivity": 2.59, "refractive_index_at_589_nm": 1.65, "refractive_index_at_589_nm_by_polarisation": {"across c": 1.64, "along c": 1.66}, "birefringence_at_long_wavelengths": 0.023, "birefringence_at_589_nm": 0.042, "abbe_number": null, "onset_of_direct_absorption_at_1_per_μm_eV": 2.57, "onset_above_band_gap_eV": 0.03, "onset_of_direct_absorption_at_10_per_μm_eV": 2.63, "direct_absorption_at_589_nm_per_μm": 0, "efficiency_of_an_ideal_solar_cell_0.5_μm_thick_by_direct_absorption_percent": 3.5}, "ground_state": {"method": "r²SCAN", "program": "dft", "energy_above_hull_meV_per_atom": 0, "magnetic_order": "antiferromagnetic", "kind_of_order_is_decided_in_this_method": false}, "notes_on_the_results": {"notes": ["Every transition is moved up by 1.83 eV, which makes the least direct gap 2.57 eV, as in HSE06. The band gap in HSE06 is 2.54 eV, and without phonons nothing is absorbed between the two.", "The transition across r²SCAN's least direct gap is forbidden or nearly so: its Kane energy 2|p|²/m is under 0.01 eV. No transition at that point up to 3.0 eV higher has a mean Kane energy of 1 eV. But absorption is strong just above that gap, so the transition across the least direct gap doesn't describe the edge.", "Some polarisation reaches 1 per μm at 2.57 eV, but from 3.45 to 4.05 eV none does, and only at 4.20 eV do they all. In between, the strongest absorption falls back to 0.00 per μm, at 2.84 eV.", "Up to 10 eV, the mean ε₂, smoothed, has 5 peaks, of which the lowest in energy and the most prominent are 0.21 at 4.2 eV, 3.0 at 6.4 eV, 2.4 at 9.1 eV and 3.9 at 9.8 eV.", "The mean index rises by 0.1716 from 656 to 486 nm, for an Abbe number of 3.8, which doesn't count, since the crystal absorbs at or near those wavelengths.", "Sunlight (AM1.5G) offers 5.7 mA/cm² above the band gap of 2.54 eV, of which a film 500 nm thick on a mirror, with no reflection at its front, absorbs 1.7. With only the radiative loss of a perfect absorber with that gap, a film's efficiency would be 3.5%. That is as uncertain as the absorption near the edge.", "The shift exceeds the gap that it corrects, so the strength of the absorption near the edge is uncertain. Where that absorption is strong, the index is uncertain too, even at long wavelengths. In a magnet one shift for all transitions is crude, and those within an ion's own shell, which colour many such crystals, are missing. Its magnetic order, with its orbitals, has less symmetry than the given structure, and so adds to any difference between polarisations. Domains, or warmth, would average that part out.", "The order of its spins splits polarisations that the given structure makes alike, so the spread of the onsets is unsure, and the birefringence may owe something to that order.", "A weaker band lies below the main absorption, and the onset at 1 per μm may be either's.", "The remaining notes are on the crystal's structure and ground state.", "The magnetic order is undecided, since the lowest states are too close to rank with confidence.", "A distortion to a lower symmetry strains the crystal by up to 1.0% and shifts atoms by up to 0.03 Å, which is averaged out in the structure that is given.", "Without a U, the gap in r²SCAN of a compound with moments on an open d shell can be several times too narrow.", "The ground state leaves out spin–orbit coupling, which is strong on Ru, and can change or remove the moments, and with them the order and any gap."]}, "run_times": {"this_property": ["HSE06 single point with band energies (16 atoms, 32 k-points, bands at 2 k-points, spin-polarised): 41 s on 16 vCPUs (AMD EPYC).", "r²SCAN single point with independent-particle optics, 2 runs (16 atoms, 210 k-points, spin-polarised): 35 s (1 k-point for the optics, 31 empty bands) and 21 min (55 empty bands) on 16 vCPUs (AMD EPYC).", "Together these used 6.0 vCPU-hours."]}}